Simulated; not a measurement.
{"formula": "NaSm3SiS7", "space_group": "P6_3", "property": "surface energy and band edges", "of": {"face": "(0 0 0 1)", "terminations": ["Si, with NaS4 at 0.82 Å beneath it as cut", "3 Sm, with 3 S at 0.12 Å beneath it as cut"]}, "method": {"name": "r²SCAN on a slab", "program": "our DFT code"}, "notes": ["The cut breaks 13.4 Sm–S (2.90 to 3.12 Å), 3.4 Na–S (2.72 Å) and 1.1 Si–S (2.10 Å) bonds per nm², for the two new faces together.", "The slab's two sides differ, so its energy and stress are their means, and any pair of numbers is in the order of the terminations.", "The slab is bare and stoichiometric. A learned potential (PET-OMat) chose its cut.", "The remaining notes are on the crystal's structure and ground state.", "Sm is calculated as trivalent, with its 4f electrons held in the core, so their moment and levels are left out. Its PAW file is pslibrary's, regenerated with an added f projector that was set by agreement with VASP.", "Sm's empty 4f level may really lie below the conduction band, and narrow the gap.", "The gap in r²SCAN is usually too narrow, unless a real 4f level lies inside it."], "caution": "Some of these results are doubtful; see the notes after them.", "structure": {"cell": {"a": 10.153, "c": 5.735}, "sites": [["Na", "2a", 0, 0, 0], ["Sm", "6c", 0.1255, 0.3609, 0.2697], ["Si", "2b", "1/3", "2/3", 0.8582], ["S", "2b", "1/3", "2/3", 0.4918], ["S", "6c", 0.0898, 0.2585, 0.7488], ["S", "6c", 0.1129, 0.5901, 0.0045]], "relaxed_in": "r²SCAN", "starting_structure": "a calculated one from the Materials Project", "slab": {"atoms": 72, "thickness_A": 17.2, "surface_cell": {"a": 10.15, "b": 10.15, "gamma": 120.0}}}, "values": {"mean_surface_energy_J_per_m2": null, "ionisation_energy_eV": null, "electron_affinity_eV": null}, "ground_state": {"method": "r²SCAN", "program": "our DFT code", "energy_above_hull_meV_per_atom": 24, "magnetic_order_without_4f_moments": "none"}, "notes_on_the_results": {"notes": ["As cut, the slab has an electric field inside, from a polar cut or from charge that passes between its sides, and it wasn't relaxed. Another termination of this face needn't have one. Such a field tilts a slab's levels, and makes its energy depend on its thickness. So its figures are unreliable, and none is given as a value."], "on_the_method": {"known_error": "None applies, since it gives no value."}}, "run_times": {"this_property": ["The learned potential PET-OMat, first guess at the structure, which DFT may not use (24 atoms): 10 s on 4 vCPUs (Intel Xeon).", "The learned potential PET-OMat, screening and relaxations of candidate slabs, 5 runs (at most 128 atoms): from 60 s (1 face) to 6.8 min (13 faces) on 16 vCPUs (AMD EPYC), summing to 12 min.", "Our DFT code, r²SCAN relaxation in a fixed cell, 6 runs (cell with vacuum): from 21 s (48 atoms, 6 k-points, 6 steps) to 1.7 min (72 atoms, 3 k-points, 8 steps) on 16 vCPUs, summing to 6.2 min.", "Our DFT code, r²SCAN single point, 20 runs: from 17 s (48 atoms, 8 k-points, cell with vacuum) to 29 min (120 atoms, 25 k-points, cell with vacuum) on 16 vCPUs, summing to 88 min.", "Our DFT code, r²SCAN single point, 5 runs (24 atoms): from 28 s (20 k-points) to 49 s (28 k-points) on 4 vCPUs (Intel Xeon), summing to 3.3 min.", "Our DFT code, r²SCAN single point with band energies, 3 runs (8 k-points, bands at 18 k-points, cell with vacuum): from 2.0 min (72 atoms) to 4.0 min (96 atoms) on 16 vCPUs (Intel Xeon), summing to 8.0 min.", "Our DFT code, r²SCAN single point with band energies, 2 runs (24 atoms, bands at 1 k-point): 25 s (16 k-points) and 39 s (36 k-points) on 4 vCPUs (Intel Xeon).", "Our DFT code, HSE06 single point with band energies (24 atoms, 36 k-points, bands at 2 k-points): 6.1 min on 16 vCPUs (Intel Xeon).", "Our DFT code, HSE06 single point, 3 runs (cell with vacuum): from 31 min (48 atoms, 6 k-points) to 86 min (72 atoms, 3 k-points) on 16 vCPUs (Intel Xeon), summing to 2.7 h.", "Together these used 75 vCPU-hours.", "These runs were for 7 cuts of its faces together."]}}